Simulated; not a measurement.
{"material": "amorphous SiO₂/largely crystalline HfO₂ with an oxide layer of 75% Ge and 25% Ba", "family": "dipole layers between amorphous silica and largely crystalline hafnia", "design": {"dopant": "Ba", "codopant": "Ge", "share": 75}, "added_cations_1e14_per_cm2": {"Ba": 1.81, "Ge": 5.44}, "method": "Learned potentials made this structure. NEP89 quenched the two films, and PET-MAD relaxed them, and then, with every mass set to 25 u, melted the middle of the stack at 5000 K, held it at 3200 K for 4.5 ps, cooled it to 1400 K in 9 ps and then to 100 K, and relaxed it. r²SCAN at 500 eV (PAW, Γ point, dipole correction) then relaxed it for up to 12 steps, towards 0.12 eV/Å. Atoms tagged 0 stayed where the potentials put them, and those tagged 2 moved as one body. The undoped stacks' and crystalline oxides' values were calculated beforehand in the DFT code, with the same PAW files. A threshold shift is the vacuum step of a blank, which is the same stack with a layer of HfO₂, less this stack's.", "check_against_measurements": "This method missed its check: for six elements, differences between mean shifts were 0.32 V off, where 0.25 was allowed and predicting no change gives 0.44. That supports a large change's direction, and not its size. The other quantities are unchecked. No measured shift was compared for Ba. No measured shift was compared for Ge.", "limits": "There is no silicon channel, gate metal or fixed charge, and the layer was put at the interface by hand. The potentials have no explicit long-range electrostatics. PET-MAD's energies favour large dipoles more than r²SCAN's do, so it probably exaggerates differences between layers. The slab's free faces can set its gap. The melt's height is fixed by an assumed volume for each oxide, which the added thickness mostly repeats.", "note": "This is one small glass. Its step scatters from glass to glass by 0.6 to 1.2 V, depending on the layer, so only the mean of many is a prediction. A state's shares are as the DFT code divides it among the atoms, and another division would give other shares.", "zero_of_the_shifts": "The blank only adds HfO₂ to HfO₂, which should shift nothing, yet its vacuum step lies 0.26 ± 0.05 V from that of the stack with no layer, for an unknown cause. So the zero of these shifts is unsure by about that much, and those from the blank were mostly more negative than the measured ones.", "threshold_shift_of_all_cells_V": {"mean": -0.513, "standard_error": 0.077, "cells": 126, "mean_from_the_stack_with_no_layer": -0.243}, "r2SCAN": {"vacuum_step_hafnia_less_silica_eV": -1.382, "slab_gap_eV": 3.681, "highest_filled_state_shares": {"O": 0.95, "Si": 0.03, "Hf": 0.0, "Ge": 0.01, "Ba": 0.01}, "lowest_empty_state_shares": {"O": 0.43, "Si": 0.01, "Hf": 0.53, "Ge": 0.03, "Ba": 0.0}, "threshold_shift_V": -0.541, "largest_force_left_eV_per_angstrom": 0.075, "dopants": {"Ba": {"effective_coordination_number": 4.31, "oxygen_bond_angstrom": 2.664, "share_of_its_oxygens_on_Si": 0.56, "share_of_its_oxygens_on_Hf": 0.22}, "Ge": {"effective_coordination_number": 3.95, "oxygen_bond_angstrom": 1.746, "share_of_its_oxygens_on_Si": 0.21, "share_of_its_oxygens_on_Hf": 0.47}}, "Si_O_Si_bridges": 45, "oxygens_on_one_Si": 6, "O_O_bonds": 0}, "structure_from_the_learned_potentials": {"cell_angstrom": [10.5, 10.5, 29.0], "elements": "O O O O O Si O Si O O O O Si O Si O Si O Si O O O O Si O Si Si Si O Si O O O Si O Si Si O Si Si O O Si O O Si O Si O O O O O O O Si Si O O O O Si O O O O O O Si O O Si O O O O Hf O Hf Hf Hf Hf O O O O O O O Hf O O O O O O Hf O Hf Hf O O O O O O Hf O O O O Hf O Hf O O O Hf O Hf O O O O Hf O O O O O Hf Hf Hf O O Hf Hf O O Hf O Hf Hf Hf O Ge O O O Ge O O O Ge O Ba Ge Ge Ge O O O O O O Ba", "tags": "1110100010101001100111111110100100011111110100100011001110100000010000101121112222212122212111212212111121221121212122222211221222121111121121121111111111111111111111", "positions_angstrom": [[3.93, 1.615, 10.49], [2.572, 7.771, 9.915], [6.3, 5.239, 11.535], [7.817, 4.798, 7.91], [10.239, 4.229, 12.102], [1.522, 1.25, 6.159], [5.402, 3.393, 7.653], [4.64, 0.647, 6.29], [4.473, 8.869, 14.232], [2.52, 8.545, 5.339], [4.685, 4.917, 9.585], [1.077, 5.396, 6.64], [4.351, 0.437, 9.393], [9.558, 6.74, 7.871], [8.636, 4.002, 6.754], [9.495, 0.77, 8.838], [2.438, 7.295, 11.475], [3.071, 0.876, 6.045], [10.462, 2.067, 8.513], [2.535, 8.533, 12.522], [2.57, 2.971, 16.659], [7.284, 6.478, 9.473], [1.567, 1.993, 11.981], [10.103, 5.785, 11.522], [8.125, 0.766, 11.046], [8.852, 8.473, 11.937], [3.046, 9.501, 13.732], [1.106, 8.886, 6.057], [9.03, 6.824, 12.195], [4.436, 5.568, 5.658], [0.708, 10.421, 5.596], [0.348, 2.846, 9.85], [4.964, 9.688, 5.657], [10.241, 6.297, 6.452], [1.336, 2.779, 5.554], [6.385, 8.831, 10.313], [3.074, 4.584, 12.474], [7.206, 8.552, 11.734], [3.2, 1.736, 12.004], [8.704, 10.339, 9.918], [3.526, 6.142, 12.072], [9.624, 5.413, 10.021], [2.011, 4.146, 6.186], [9.598, 9.088, 10.634], [1.316, 8.785, 7.683], [4.153, 4.334, 8.138], [3.937, 3.163, 12.441], [5.995, 3.208, 6.129], [0.04, 7.7, 5.674], [4.352, 5.691, 7.279], [0.965, 6.638, 11.624], [5.678, 0.031, 16.212], [7.597, 3.036, 6.023], [9.241, 5.176, 5.784], [2.922, 10.241, 9.169], [0.849, 3.289, 11.301], [5.868, 5.975, 10.188], [9.753, 3.099, 7.495], [5.338, 7.544, 10.286], [5.626, 4.54, 5.264], [3.855, 8.33, 7.578], [4.02, 8.399, 5.948], [4.667, 7.1, 5.212], [5.421, 1.825, 5.525], [1.115, 1.322, 7.704], [5.334, 10.077, 10.336], [2.792, 3.655, 7.539], [5.012, 0.698, 7.875], [2.661, 8.774, 8.6], [3.067, 4.83, 5.144], [3.307, 0.459, 13.005], [8.626, 5.834, 8.84], [7.609, 0.386, 18.167], [6.997, 2.691, 19.152], [2.25, 2.077, 23.854], [3.878, 8.119, 18.099], [3.954, 9.478, 19.681], [5.567, 7.33, 16.244], [7.5, 8.474, 23.427], [2.248, 5.888, 22.332], [0.499, 8.475, 23.43], [0.5, 3.224, 23.43], [7.5, 7.001, 22.039], [9.313, 0.417, 20.144], [0.499, 9.726, 21.845], [2.227, 0.423, 20.169], [0.5, 1.753, 22.04], [5.75, 7.329, 23.854], [0.5, 4.476, 21.847], [5.71, 6.982, 18.296], [9.247, 9.768, 23.801], [3.915, 0.329, 18.171], [2.267, 3.145, 19.948], [8.21, 0.911, 15.052], [9.248, 2.077, 23.853], [9.125, 6.2, 16.324], [4.0, 8.474, 23.431], [7.498, 1.752, 22.039], [5.723, 1.383, 18.157], [5.749, 5.888, 22.332], [5.753, 0.318, 20.112], [1.149, 0.019, 17.748], [4.141, 5.607, 18.254], [7.194, 8.756, 14.721], [2.249, 7.328, 23.856], [2.329, 5.927, 16.4], [5.748, 0.639, 22.329], [9.249, 7.327, 23.855], [5.733, 8.307, 19.846], [7.49, 8.189, 18.051], [3.997, 4.474, 21.848], [0.631, 9.581, 19.683], [7.499, 9.725, 21.844], [2.38, 6.762, 18.252], [3.997, 9.724, 21.846], [5.742, 5.404, 20.245], [2.247, 9.769, 23.804], [2.248, 0.639, 22.33], [0.5, 7.002, 22.041], [9.249, 0.639, 22.328], [5.749, 2.078, 23.854], [5.748, 4.52, 23.806], [0.428, 2.38, 18.544], [9.432, 8.448, 19.623], [7.499, 3.224, 23.43], [3.999, 1.752, 22.041], [8.833, 3.411, 17.269], [3.999, 7.0, 22.043], [7.497, 4.475, 21.846], [2.246, 4.519, 23.807], [7.569, 4.462, 19.793], [9.25, 5.888, 22.331], [7.54, 9.513, 19.65], [0.386, 4.092, 15.358], [2.203, 5.643, 20.054], [2.423, 1.808, 18.364], [3.93, 4.366, 19.777], [9.249, 4.517, 23.803], [2.146, 8.331, 19.87], [8.924, 1.912, 18.659], [5.75, 9.77, 23.803], [0.488, 4.093, 19.772], [9.067, 6.922, 18.259], [3.999, 3.223, 23.431], [2.022, 9.53, 15.031], [8.637, 9.764, 14.736], [0.3, 5.274, 18.102], [7.368, 5.716, 18.26], [9.771, 9.356, 15.968], [0.941, 9.347, 16.441], [0.782, 7.982, 17.576], [2.672, 4.629, 14.026], [9.372, 9.273, 13.235], [9.843, 4.648, 16.621], [7.502, 9.366, 9.244], [6.228, 6.568, 13.583], [2.105, 4.362, 15.707], [6.489, 1.402, 15.195], [5.635, 8.92, 15.59], [2.085, 4.326, 11.194], [6.176, 2.466, 16.495], [5.894, 1.6, 13.647], [9.234, 5.762, 20.114], [4.357, 2.741, 18.761], [9.213, 3.212, 20.19], [6.631, 2.565, 11.567]]}, "structure_after_r2SCAN": {"cell_angstrom": [10.5, 10.5, 29.0], "elements": "O O O O O Si O Si O O O O Si O Si O Si O Si O O O O Si O Si Si Si O Si O O O Si O Si Si O Si Si O O Si O O Si O Si O O O O O O O Si Si O O O O Si O O O O O O Si O O Si O O O O Hf O Hf Hf Hf Hf O O O O O O O Hf O O O O O O Hf O Hf Hf O O O O O O Hf O O O O Hf O Hf O O O Hf O Hf O O O O Hf O O O O O Hf Hf Hf O O Hf Hf O O Hf O Hf Hf Hf O Ge O O O Ge O O O Ge O Ba Ge Ge Ge O O O O O O Ba", "tags": "1110100010101001100111111110100100011111110100100011001110100000010000101121112222212122212111212212111121221121212122222211221222121111121121121111111111111111111111", "positions_angstrom": [[3.939, 1.774, 10.277], [2.464, 7.742, 9.806], [6.159, 5.435, 11.706], [7.817, 4.798, 7.91], [10.298, 4.311, 12.072], [1.522, 1.25, 6.159], [5.402, 3.393, 7.653], [4.64, 0.647, 6.29], [4.383, 9.033, 13.935], [2.52, 8.545, 5.339], [4.742, 4.92, 9.585], [1.077, 5.396, 6.64], [4.334, 0.471, 9.363], [9.558, 6.74, 7.871], [8.636, 4.002, 6.754], [9.463, 0.793, 8.755], [2.374, 7.442, 11.381], [3.071, 0.876, 6.045], [10.462, 2.067, 8.513], [2.434, 8.778, 12.278], [2.635, 3.646, 16.318], [7.315, 6.391, 9.585], [1.684, 2.2, 11.927], [10.128, 5.849, 11.483], [8.13, 0.812, 10.958], [8.832, 8.487, 11.782], [3.029, 9.745, 13.429], [1.106, 8.886, 6.057], [9.0, 6.85, 12.121], [4.436, 5.568, 5.658], [0.708, 10.421, 5.596], [0.323, 2.855, 9.846], [4.964, 9.688, 5.657], [10.241, 6.297, 6.452], [1.336, 2.779, 5.554], [6.352, 8.918, 10.245], [3.212, 4.822, 12.159], [7.208, 8.612, 11.611], [3.316, 1.966, 11.824], [8.665, 10.362, 9.822], [3.552, 6.377, 11.78], [9.681, 5.423, 9.982], [2.011, 4.146, 6.186], [9.55, 9.066, 10.445], [1.316, 8.785, 7.683], [4.153, 4.334, 8.138], [4.042, 3.41, 12.108], [5.995, 3.208, 6.129], [0.04, 7.7, 5.674], [4.352, 5.691, 7.279], [0.934, 6.76, 11.654], [5.719, 0.342, 15.67], [7.597, 3.036, 6.023], [9.241, 5.176, 5.784], [2.924, 10.234, 9.186], [0.906, 3.427, 11.224], [5.832, 6.075, 10.282], [9.753, 3.099, 7.495], [5.336, 7.639, 10.085], [5.626, 4.54, 5.264], [3.855, 8.33, 7.578], [4.02, 8.399, 5.948], [4.667, 7.1, 5.212], [5.421, 1.825, 5.525], [1.115, 1.322, 7.704], [5.314, 10.171, 10.35], [2.792, 3.655, 7.539], [5.012, 0.698, 7.875], [2.661, 8.774, 8.6], [3.067, 4.83, 5.144], [3.427, 0.664, 12.757], [8.626, 5.834, 8.84], [7.659, 1.0, 17.62], [7.068, 3.352, 18.506], [2.312, 2.763, 23.32], [4.013, 8.734, 17.609], [4.039, 10.132, 19.162], [5.679, 7.646, 15.879], [7.561, 9.16, 22.893], [2.31, 6.574, 21.798], [0.561, 9.161, 22.896], [0.562, 3.91, 22.895], [7.562, 7.687, 21.505], [9.364, 1.07, 19.606], [0.56, 10.412, 21.311], [2.291, 1.068, 19.655], [0.562, 2.439, 21.505], [5.812, 8.015, 23.319], [0.562, 5.162, 21.312], [5.799, 7.545, 17.929], [9.309, 10.454, 23.266], [3.968, 0.95, 17.626], [2.319, 3.776, 19.462], [8.175, 1.234, 14.416], [9.31, 2.763, 23.319], [9.14, 6.751, 15.745], [4.062, 9.16, 22.896], [7.56, 2.438, 21.505], [5.778, 2.006, 17.582], [5.81, 6.574, 21.797], [5.821, 0.983, 19.56], [1.151, 0.598, 17.282], [4.185, 6.193, 17.743], [7.248, 8.976, 14.329], [2.311, 8.014, 23.321], [2.35, 6.587, 15.915], [5.81, 1.325, 21.794], [9.311, 8.013, 23.32], [5.799, 8.965, 19.41], [7.532, 8.768, 17.606], [4.059, 5.16, 21.314], [0.68, 10.201, 19.196], [7.56, 10.411, 21.309], [2.498, 7.416, 17.754], [4.059, 10.41, 21.312], [5.808, 6.082, 19.684], [2.308, 10.455, 23.269], [2.31, 1.325, 21.796], [0.561, 7.688, 21.506], [9.311, 1.325, 21.794], [5.811, 2.764, 23.32], [5.81, 5.206, 23.271], [0.481, 3.015, 18.026], [9.485, 9.085, 19.116], [7.561, 3.91, 22.896], [4.061, 2.438, 21.506], [8.877, 3.922, 16.563], [4.061, 7.687, 21.509], [7.559, 5.161, 21.312], [2.308, 5.205, 23.272], [7.633, 5.084, 19.266], [9.311, 6.574, 21.796], [7.598, 10.16, 19.134], [0.501, 4.722, 14.849], [2.243, 6.28, 19.513], [2.471, 2.409, 17.905], [3.971, 4.972, 19.26], [9.31, 5.203, 23.268], [2.236, 8.986, 19.339], [8.984, 2.53, 18.072], [5.811, 10.456, 23.268], [0.545, 4.716, 19.258], [9.168, 7.552, 17.746], [4.061, 3.91, 22.896], [1.971, 9.953, 14.673], [8.622, 10.067, 14.311], [0.268, 5.842, 17.575], [7.476, 6.283, 17.701], [9.683, 9.911, 15.684], [0.879, 9.884, 16.025], [0.767, 8.516, 17.161], [2.915, 4.899, 13.726], [9.483, 9.328, 13.004], [9.913, 5.218, 16.09], [7.426, 9.456, 9.131], [6.945, 6.131, 14.13], [2.194, 4.979, 15.297], [6.443, 1.661, 14.587], [5.667, 9.189, 15.096], [2.086, 4.509, 10.982], [6.171, 2.884, 15.79], [5.862, 1.847, 13.033], [9.284, 6.422, 19.593], [4.442, 3.334, 18.302], [9.255, 3.855, 19.604], [6.664, 2.783, 10.967]]}, "run_times": ["melt and quench of 2 cells with the learned potential PET-MAD, 64 runs (166 atoms): 2,185 to 6,612 s each on 4 vCPUs (AMD EPYC, Intel Xeon).", "r²SCAN relaxation, 128 runs (166 atoms): 106 to 1,053 s each on 16 vCPUs (AMD EPYC, Intel Xeon).", "HSE06 single point, 4 runs (166 atoms): 388 to 528 s each on 16 vCPUs (AMD EPYC)."]}